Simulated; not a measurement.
{"material": "amorphous Ti₀.₉Sr₀.₁O₁.₉ on GaN", "family": "amorphous insulators on GaN and silicon carbide", "design": {"channel": "GaN", "host": "Ti", "guest": "Sr", "share": 0.1, "nitrogen": 0}, "what": "band alignment of amorphous Ti₀.₉Sr₀.₁O₁.₉ on GaN(0001)", "method": "The line-up is the mean of 10 stacks in r²SCAN, and the insulator's edges are the median of 6 vibrating cells in dielectric-dependent PBE0. All were quenched with the learned potential PET-MAD. The channel's edges are HSE06's, with spin–orbit coupling. The code is our DFT code, but for the channel's lattice and spin–orbit shift and the permittivity, which are VASP's. The interfaces are abrupt, with no interlayer. A stack has a gap if r²SCAN gives it over 0.3 eV at its one k-point. The others are averaged in, and the barriers are unsound if they are the majority. VASP is version 6.6.1, in our patched build r9 for the channel, and our patched build r10 for the permittivity. Stacks and cells of the glass are tested by their structures, with limits of our own, and those that fail are left out of the means. A stack fails if no chain of bonds leads through its insulator, if it holds a molecule of N₂, or if it partly crystallised. A cell of the glass fails for either of the last two reasons, and also counts as partly crystallised if neighbouring cations' bond-order vectors q₆ overlap by over 0.5 on average. One with a bond between two anions is also run in r²SCAN on 2×2×2 k-points, and fails unless it has a gap of at least 0.5 eV there. Any that fail several tests are counted under only one. The method's own check against measurements was made without these tests. In 5 of the 6 cells of the glass that count, the conduction edge passes over a different number of empty levels in the snapshot than at rest, so its shift with the vibrations is partly a change of level. PET-MAD gives forces in two ways, as the gradient of its energy and by a quicker direct prediction, which needn't agree with it. The glass alone was quenched with the gradient. The stacks, and the glasses in the method's own check against measurements, were quenched with the direct forces. On average, the middles of the stacks' films are 90% as dense as the glass. The optical permittivity is from r²SCAN in VASP.", "check_against_measurements": {"summary": "Barriers for holes were compared with 18 photoemission values from three groups, mostly of simple oxides on GaN. A change of insulator within one group's values was 0.63 eV off, against 1.03 eV for predicting no change, but among the metal oxides alone it was hardly better than predicting no change. Barriers for electrons failed the same check (1.6 eV off, no better than no change), and oxynitrides, the interface's own dipole and the other properties are unchecked.", "properties": {"barrier for holes": {"bar": "missed, with an error in a change of 0.63 eV, where 0.5 was allowed and predicting no change gives 1.03", "least_change_taken_as_resolved": "0.65 eV"}}, "failed": {"barrier for electrons": "an error in a change of 1.63 eV, against a bar of 0.50 and 1.60 for predicting no change"}}, "known_limit": "Against 12 measured cases on GaN and SiC, ten of this method's conduction edges were within about 0.8 eV, as often high as low. MgO's was about 3 eV too low, and that of an oxide of Al and Ti 1.5 eV too high. So a change in the barrier for electrons between insulators was no better than predicting none.", "caveats": ["By our own rule, a cell is partly crystallised if its cations' strongest Bragg peak is over half a perfect crystal's. Glassy ones have 0.15 to 0.4 of it, and some lie between.", "The hybrid's gaps of these glasses can miss those of real films by about 2 eV either way. Silica's is 9.9 eV against a measured 8.9 (Afanas'ev and Stesmans, 2000), and MgO's barriers on GaN are 2.3 eV for holes and 0.1 for electrons, against a measured 1.2 and 2.8 (Supardan and colleagues, 2019)."], "against_photoemission": "This very pair wasn't compared. In the check's TiO₂ on GaN, the insulator's conduction edge over the channel's valence edge is 0.53 eV above one group's measured value, and the barrier for holes is 0.34 eV above one group's measured value. This design may miss by another amount.", "percent_of_stacks_with_a_gap": 100.0, "channel_gap_ev": 3.154, "values": {"electron_barrier_ev": 0.726, "hole_barrier_ev": 0.973, "insulator_gap_ev": 4.852, "density_g_cm3": 3.517, "optical_permittivity": 4.498}, "standard_errors_of_sampling": {"electron_barrier_ev": 0.088, "hole_barrier_ev": 0.098, "insulator_gap_ev": 0.073, "density_g_cm3": 0.054, "optical_permittivity": 0.075}, "tests_of_the_structures": {"stacks": {"calculated": 10, "passed": 10}, "cells_of_the_glass": {"calculated": 6, "passed": 6}}, "definitions": "The barrier for holes is the channel's valence edge less the insulator's, and that for electrons is the insulator's conduction edge less the channel's. By our own rule, the glass's valence edge passes over one filled level for every 20 anions, which in oxides usually puts it 0.2 to 0.7 eV under the highest, and with nitrogen can put it further. Its conduction edge passes over up to as many empty levels that are spread over fewer than ten atoms.", "run_times": ["r²SCAN and HSE06 on the channel's crystal in our DFT code (4 atoms): 11 s on 16 vCPUs (Intel Xeon).", "melt and quench of the insulator on the channel with PET-MAD, 10 runs (287 atoms): 1,360 to 2,589 s each on 16 vCPUs (AMD EPYC).", "r²SCAN relaxation of the stack in our DFT code, 10 runs (377 atoms): 445 to 1,117 s each on 16 vCPUs (AMD EPYC, Intel Xeon).", "melt, quench and vibrations of the glass with PET-MAD, on its energy's gradient, 6 runs (104 atoms): 3,593 to 3,742 s each on 4 vCPUs (AMD EPYC).", "r²SCAN relaxation of the glass in our DFT code, 6 runs (104 atoms): 168 to 814 s each on 16 vCPUs (AMD EPYC).", "levels of the glass in our DFT code, once with HSE06 and twice with dielectric-dependent PBE0, 6 runs (104 atoms): 226 to 487 s each on 16 vCPUs (AMD EPYC, Intel Xeon)."]}